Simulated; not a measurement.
{"material": "amorphous Ge₂₆Se₄₀Te₃₄", "nominal_atomic_percent": {"Ge": 26.0, "Se": 40.0, "Te": 34.0}, "how_its_cells_were_made": "A learned potential (a NEP) cooled 6 melts of about 100 atoms (starting temperature 1200 K) at 0.7 K/ps, under 0.3 GPa, and another, PET-MAD, annealed them. VASP, in r²SCAN+rVV10 without spin, then relaxed each glass's atoms and volume at 0 K. The melts were cooled under a load, which was chosen to bring six trial glasses near their measured densities. So fast a quench leaves more disorder than a real glass has, and the composition may really crystallise or unmix.", "cell": "Number 4 of 6. One cell's values scatter about the glass's.", "atoms_in_the_cell": {"Ge": 26, "Se": 40, "Te": 34}, "structure": {"method": "A learned potential's quench, last relaxed in r²SCAN+rVV10 by our DFT code.", "cubic_cell_side_angstrom": 14.794, "positions_angstrom": {"Ge": [[5.3, 9.57, 5.27], [7.92, 2.72, 12.35], [6.0, 13.98, 11.27], [11.77, 10.29, 8.81], [12.93, 14.07, 9.22], [0.6, 2.59, 11.75], [4.28, 2.11, 12.75], [2.55, 1.72, 1.11], [13.27, 10.53, 14.48], [0.62, 11.34, 1.67], [11.47, 5.11, 2.21], [10.63, 1.97, 0.45], [3.98, 6.97, 7.3], [10.88, 6.85, 9.6], [9.75, 3.96, 8.88], [10.31, 11.46, 1.36], [8.93, 14.1, 2.45], [5.17, 8.79, 11.93], [0.12, 3.05, 5.57], [7.46, 11.58, 4.52], [1.04, 4.66, 8.62], [13.64, 5.97, 4.97], [8.54, 9.34, 10.63], [1.96, 7.91, 4.49], [14.01, 1.29, 14.19], [2.66, 6.91, 10.38]], "Se": [[11.32, 5.79, 4.49], [8.15, 12.42, 0.96], [11.65, 4.73, 10.21], [12.71, 8.12, 8.75], [12.41, 11.29, 6.8], [9.4, 10.35, 8.66], [0.4, 0.31, 12.36], [12.12, 2.82, 2.06], [7.9, 10.94, 12.28], [11.07, 11.19, 13.94], [13.7, 4.68, 7.02], [0.18, 4.58, 3.6], [14.58, 2.7, 9.55], [13.89, 8.67, 13.12], [2.7, 3.72, 11.98], [6.16, 11.39, 6.52], [9.27, 6.22, 7.98], [3.44, 7.32, 12.58], [6.72, 12.96, 9.37], [0.05, 12.33, 14.35], [2.96, 9.9, 5.33], [9.89, 9.35, 2.4], [11.9, 0.17, 14.33], [4.68, 12.59, 12.72], [3.61, 0.4, 14.23], [7.68, 3.73, 10.24], [7.45, 13.95, 4.31], [0.33, 0.98, 1.46], [10.13, 7.88, 11.6], [6.06, 3.42, 13.67], [8.51, 1.42, 1.43], [13.31, 6.22, 1.22], [6.12, 10.17, 3.12], [6.09, 7.58, 6.32], [13.51, 9.96, 1.98], [14.04, 3.56, 13.47], [4.17, 5.43, 9.13], [0.51, 6.04, 10.68], [4.75, 1.1, 10.68], [2.75, 5.93, 5.54]], "Te": [[10.19, 3.66, 13.29], [1.33, 11.97, 8.25], [6.57, 7.78, 10.01], [9.56, 2.31, 4.85], [0.86, 12.79, 3.79], [13.36, 1.03, 5.39], [2.06, 7.62, 1.86], [5.59, 6.81, 2.43], [9.71, 10.25, 4.75], [2.9, 10.11, 1.22], [14.34, 8.43, 5.31], [2.58, 2.83, 6.69], [3.45, 1.18, 3.48], [11.98, 7.27, 14.04], [4.1, 11.01, 10.79], [6.78, 9.34, 13.89], [12.77, 11.86, 10.71], [8.02, 6.46, 3.64], [6.1, 1.79, 7.68], [11.36, 13.3, 2.91], [8.26, 0.05, 12.52], [2.65, 8.82, 8.58], [2.98, 4.26, 0.8], [9.32, 14.34, 9.93], [11.27, 13.67, 7.15], [4.02, 0.35, 6.71], [7.2, 3.44, 5.68], [1.12, 11.16, 10.88], [11.14, 2.14, 7.23], [0.67, 14.61, 8.7], [3.49, 13.23, 3.09], [9.11, 5.53, 1.2], [5.0, 4.08, 2.72], [11.68, 1.11, 10.55]]}}, "density": {"method": "The volume that VASP's r²SCAN+rVV10 gave after the learned potential's quench.", "known_error": "It was about 4% under the measured density in 32 chalcogenide glasses and films.", "g_per_cm3": 4.81}, "thermal_conductivity": {"method": "Calculated by the harmonic theory of Allen and Feldman, in r²SCAN+rVV10 without spin, by our plane-wave PAW DFT code. That relaxed the cell's atoms again at its volume, to 0.003 eV/Å, and found its force constants by perturbation theory, at 300 eV and Γ. They were interpolated to 4×4×4 wavevectors, with the long-ranged forces of the Born charges. A mode's diffusivity sums its couplings to the others by the heat flux, and we gave that sum's delta function a Gaussian's standard deviation of 0.34 meV, which is four spacings of the lower half of the modes. The modes have Bose–Einstein statistics, and the structure is frozen at every temperature. Anharmonicity, the long free paths of sound waves, any electrons' heat and a film's interfaces are left out.", "known_error": "It usually reads low, and it failed its check on changes. For about 35 chalcogenide glasses and films at room temperature, it gave a median of about 0.75 of the measured value, and 0.6 to 1.15 for eight in ten. Most bulk selenides read about 0.7, as did Ge₂Sb₂Te₅, the best-measured film, while one laboratory's films and two Te-rich glasses mostly read high. It followed the changes among bulk Ge–Ga–Se glasses, but among like tellurides it did worse than assuming none. Other temperatures are unchecked, and many such glasses soften or crystallise below 600 K.", "cautions": ["Some of these results are doubtful; see the notes after them."], "at_300_k_w_per_m_k": 0.131, "along_x_y_and_z_at_300_k_w_per_m_k": [0.147, 0.145, 0.103], "by_temperature_w_per_m_k": {"100 K": 0.121, "150 K": 0.127, "200 K": 0.129, "250 K": 0.131, "300 K": 0.131, "400 K": 0.132, "500 K": 0.133, "600 K": 0.133}, "notes_on_the_results": {"cautions": ["In this cell, some interpolated modes away from Γ are imaginary, and are left out."]}}, "dielectric_response": {"method": "Perturbation theory in r²SCAN+rVV10 by our DFT code, on one shifted k-point, with the ions' part from the harmonic modes at Γ. One soft mode can dominate that part in a cell.", "known_error": "These weren't checked against measurements, and defect levels in a quenched cell's gap can inflate them. In 99 chalcogenide cells the electronic constant was a median 6% above that of a method in VASP, and the static one 9%. In this cell, the program warned that the k-points may be too few for this response.", "electronic_dielectric_constant": 9.68, "static_dielectric_constant": 17.0, "mean_born_charges_e": {"Ge": 2.39, "Se": -1.5, "Te": -0.06}}, "run_times": ["r²SCAN+rVV10 relaxation, perturbation theory with a field and Allen–Feldman sums in our DFT code (100 atoms): 1,384 s on 16 vCPUs (AMD EPYC)."]}